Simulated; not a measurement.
{"formula": "Ti3GeO8", "space_group": "C222", "property": "Bader charges", "method": {"name": "r²SCAN, with Bader's analysis of the density", "program": "our DFT code", "known_error": "In our tests on over 100 crystals, our DFT code's and VASP's mean charges of an element differed by 0.01 e in the median, and by about 0.3 e at most, in perchlorates, where our DFT code's match a calculation with all the electrons."}, "notes": ["A Bader charge is not an oxidation state: in a salt it's usually smaller, and in an alloy it also counts how the atoms share the space.", "Our own script averages the atoms' charges, and gives any maximum of the density on a bond between two like atoms of a non-metal or metalloid to those atoms.", "The remaining notes are on the crystal's structure and ground state.", "The gap in r²SCAN is typically 20 to 30% too narrow, by our tests."], "values": {"mean_charges_e": {"Ti": 2.37, "Ge": 2.58, "O": -1.21}, "mean_basin_volumes_Å3": {"Ti": 6.9, "Ge": 6.2, "O": 13.4}}, "structure": {"cell": {"a": 5.296, "b": 9.565, "c": 5.297}, "sites": [["Ti", "2a", 0, 0, 0], ["Ti", "4k", 0.25, 0.25, 0.7498], ["Ge", "2c", 0.5, 0, 0.5], ["O", "4g", 0, 0.2047, 0], ["O", "4h", 0, 0.301, 0.5], ["O", "8l", 0.2472, 0.4593, 0.7456]], "relaxed_in": "r²SCAN", "starting_structure": "a calculated one from the Alexandria database"}, "ground_state": {"method": "r²SCAN", "program": "our DFT code", "energy_above_hull_meV_per_atom": 30, "magnetic_order": "none"}, "run_times": {"this_property": ["Our DFT code, r²SCAN single point with Bader charges (12 atoms, 300 k-points): 22 s on 4 vCPUs (AMD EPYC)."]}}